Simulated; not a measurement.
{"formula": "Hg3CdS4", "space_group": "I-42m", "property": "electric field gradients and quadrupole couplings", "method": {"name": "r²SCAN+rVV10", "program": "dft", "known_error": "These runs use's own PAW data, which differ from the ground state's."}, "notes": ["The gradients are for atoms at rest. Vzz is the tensor's principal value of largest size. A coupling is the size of eQVzz/h, for the isotope's tabulated quadrupole moment Q (Stone, IAEA, INDC(NDS)-0833, 2021). A site's number counts its element's sites in the structure's order.", "Spin–orbit coupling is left out, which can move the gradients at and beside Hg. In our tests it moved some heavy elements' by next to nothing, and Bi's in Bi₂Se₃ by over half.", "The remaining notes are on the crystal's structure and ground state.", "The ground state's two gaps alone don't show whether spin–orbit coupling has inverted the bands."], "caution": "The crystal's structure or ground state is in some doubt; see the notes after the results.", "structure": {"cell": {"a": 5.885, "c": 11.762}, "sites": [["Hg", "2a", 0, 0, 0], ["Hg", "4d", 0, 0.5, 0.25], ["Cd", "2b", 0, 0, 0.5], ["S", "8i", 0.2484, 0.2484, 0.3758]], "relaxed_in": "r²SCAN+rVV10", "starting_structure": "a calculated one from the Alexandria database"}, "values": {"sites": {"Hg1": {"Vzz_1e21_V_per_m2": 0.81, "asymmetry": 0.0, "Vzz_axis": "along c", "isotope": "201Hg", "quadrupole_coupling_size_MHz": 7.6, "highest_NQR_line_MHz": 3.8}, "Hg2": {"Vzz_1e21_V_per_m2": -0.34, "asymmetry": 0.0, "Vzz_axis": "along c", "isotope": "201Hg", "quadrupole_coupling_size_MHz": 3.18, "highest_NQR_line_MHz": 1.59}, "Cd": {"Vzz_1e21_V_per_m2": 0.018, "asymmetry": 0.0}, "S": {"Vzz_1e21_V_per_m2": -2.57, "asymmetry": 0.01, "isotope": "33S", "quadrupole_coupling_size_MHz": 4.32, "highest_NQR_line_MHz": 2.16}}}, "ground_state": {"method": "r²SCAN+rVV10", "program": "dft", "energy_above_hull_meV_per_atom": 35, "magnetic_order": "none"}, "notes_on_the_results": {"notes": ["We haven't compared a gradient at Hg1 and Hg2 with measurement, so the known error doesn't cover it.", "The remaining notes are on the crystal's structure and ground state.", "In r²SCAN+rVV10, a gap as narrow as this crystal's is often half the real one, or less."]}, "run_times": {"this_property": ["r²SCAN+rVV10 single point with electric field gradients (8 atoms, 200 k-points): 34 s on 4 vCPUs (Intel Xeon)."]}}